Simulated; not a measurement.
{"formula": "C10H14FN5O5", "space_group": "P2_1", "property": "Bader charges", "method": {"name": "r²SCAN+rVV10, with Bader's analysis of the density", "program": "our DFT code", "known_error": "In our tests on over 100 crystals, our DFT code's and VASP's mean charges of an element differed by 0.01 e in the median, and by about 0.3 e at most, in perchlorates, where our DFT code's match a calculation with all the electrons."}, "notes": ["Sites are numbered by element in the order of the structure's list, and are given only where an element's atoms differ by 0.05 e or more.", "A Bader charge is not an oxidation state: in a salt it's usually smaller, and in an alloy it also counts how the atoms share the space.", "Our own script averages the atoms' charges, and gives any maximum of the density on a bond between two like atoms of a non-metal or metalloid to those atoms.", "The remaining notes are on the crystal's structure and ground state.", "In a crystal of molecules, the gap in r²SCAN+rVV10 was typically 35 to 45% narrower than by G₀W₀ in our tests."], "values": {"mean_charges_e": {"C": 0.91, "H": 0.3, "O": -1.22, "N": -1.31, "F": -0.67}, "charges_of_unlike_sites_e": {"C1": 0.54, "C2": 1.67, "C3": 0.53, "C4": 0.9, "C5": 1.66, "C6": 0.49, "C7": 1.95, "C8": 0.53, "C9": 0.39, "C10": 0.39, "H1": 0.1, "H2": 0.1, "H3": 0.05, "H4": 0.04, "H5": 0.65, "H6": 0.49, "H7": 0.63, "H8": 0.51, "H9": 0.64, "H10": 0.66, "H11": 0.05, "H12": 0.05, "H13": 0.15, "H14": 0.15, "O1": -1.22, "O2": -1.1, "O3": -1.22, "O4": -1.27, "O5": -1.28}, "mean_basin_volumes_Å3": {"C": 6.7, "H": 4.6, "O": 16.8, "N": 13.7, "F": 15.7}}, "structure": {"cell": {"a": 7.336, "b": 6.205, "c": 13.706, "beta": 103.7}, "sites": [["C", "2a", 0.0403, 0, 0.4096], ["C", "2a", 0.0672, 0.4715, 0.0775], ["C", "2a", 0.0667, 0.8592, 0.3221], ["C", "2a", 0.0873, 0.0298, 0.2452], ["C", "2a", 0.1271, 0.9679, 0.0738], ["C", "2a", 0.1617, 0.1973, 0.4026], ["C", "2a", 0.2497, 0.958, 0.927], ["C", "2a", 0.3569, 0.1934, 0.4717], ["C", "2a", 0.3911, 0.958, 0.1957], ["C", "2a", 0.4429, 0.9481, 0.1078], ["H", "2a", 0.0514, 0.5793, 0.7987], ["H", "2a", 0.0469, 0.2448, 0.7057], ["H", "2a", 0.0883, 0.9139, 0.481], ["H", "2a", 0.0883, 0.3439, 0.4164], ["H", "2a", 0.2257, 0.4433, 0.5918], ["H", "2a", 0.2597, 0.4498, 0.2093], ["H", "2a", 0.2732, 0.7972, 0.6647], ["H", "2a", 0.3544, 0.4665, 0.104], ["H", "2a", 0.3536, 0.9379, 0.7606], ["H", "2a", 0.3519, 0.1185, 0.6144], ["H", "2a", 0.4213, 0.0355, 0.4686], ["H", "2a", 0.4416, 0.3115, 0.443], ["H", "2a", 0.4215, 0.4364, 0.9092], ["H", "2a", 0.4731, 0.9583, 0.2719], ["O", "2a", 0.1484, 0.5666, 0.606], ["O", "2a", 0.1836, 0.2035, 0.3017], ["O", "2a", 0.3517, 0.2486, 0.5713], ["O", "2a", 0.3524, 0.9214, 0.689], ["O", "2a", 0.3898, 0.9519, 0.8911], ["N", "2a", 0.0488, 0.4758, 0.9765], ["N", "2a", 0.0729, 0.968, 0.8741], ["N", "2a", 0.1956, 0.9693, 0.1746], ["N", "2a", 0.2415, 0.4714, 0.1345], ["N", "2a", 0.2784, 0.954, 0.0323], ["F", "2a", 0.2337, 0.7434, 0.352]], "relaxed_in": "r²SCAN+rVV10", "starting_structure": "a measured one from the Crystallography Open Database"}, "ground_state": {"method": "r²SCAN+rVV10", "program": "our DFT code", "energy_above_hull_meV_per_atom": 219, "magnetic_order": "none"}, "run_times": {"this_property": ["Our DFT code, r²SCAN+rVV10 single point with Bader charges (70 atoms, 60 k-points): 64 s on 16 vCPUs (Intel Xeon)."]}}